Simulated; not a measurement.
{"property": "capture of carriers at a defect's level", "host": "wurtzite AlN", "formula": "AlN", "space_group": "P6_3mc", "defect": "Hf on a site of Al next to an interstitial H", "symbol": "Hf_Al–H_i", "level": "(+2/+1)", "method": "Every value is calculated by DFT, and not measured, in our plane-wave PAW DFT code. Each is under its method's name: the screened hybrid HSE06; DD-r²SCAN, which is r²SCAN with a share of 1/ε∞ = 0.236 of unscreened exact exchange; the middle-range hybrid HISS; or plain r²SCAN, whose gap is too narrow. The cell has 160 sites, on r²SCAN's lattice, with one mean-value k-point and smooth cutoffs centred on 480 eV (HSE06 and HISS) and 510 eV (DD-r²SCAN and r²SCAN). Each charge's start came from a search of many sites, shapes and spins in r²SCAN and HSE06, on an earlier build. HSE06 relaxed those starts. To find two states that a downhill path joins, one charge's structure is then given the other charge and relaxed. Each method relaxed both states at those spins, and followed each along the line through the minima, with closed shells kept unpolarised. Lower electronic states were searched for at both minima's structures, and not at the other points. The points take a looser SCF tolerance than the default, which moved a test's energy by under 0.2 meV. Where the carrier leaves its orbital on the defect, the difference of the two curves is extended as a straight line. Levels have Kumagai and Oba's correction (Phys. Rev. B 89, 195205), and count from that method's own band edges. The ions beyond the cell are added, as a second vibration that a point charge displaces, to the relaxation energies, Huang–Rhys factors, light, barriers and cross-sections. Cross-sections follow Alkauskas, Yan and Van de Walle (Phys. Rev. B 90, 075202), on each method's anharmonic curves. All take HSE06's electron–phonon coupling with the bands within 26 meV of the edge, uncorrected for the cell's charge, and a point charge's Sommerfeld factor at HSE06's harmonic mean mass. That analysis is by our own code. There is no spin–orbit coupling, dispersion term, vibrational entropy or narrowing of the gap by vibrations.", "lab_check": {"result": "This kind missed most of the marks that were set before it was compared with measurements. Only its levels passed. The figures are HSE06's, mostly for Si, Ge and GaN, and no gate oxide or silicon nitride was checked.", "levels": "Passed in HSE06 and DD-r²SCAN, and missed in the other two. 55 of 57 were found, and missed by 0.13 eV on average (10% of the gap), and by up to 0.67. DD-r²SCAN's missed by 0.13, HISS's by 0.18 and r²SCAN's by 0.28. Differences within a host missed by 0.14 eV, which is 90% of their mean size, though those over 0.2 eV had the right sign in 93% of pairs. The only three in oxides (Ga₂O₃ and ZnO) were all about 0.4 eV too shallow (34 to 71% of their depth). HSE06's gaps of GaN and AlN are 8% too narrow, and the other hybrids' 5 to 16% too wide. Oxides' gaps may be further off.", "relaxation_energies": "Missed. 20 were too large by 0.17 eV on average (53% of the measured mean), as an offset and not a factor, and the other hybrids' were larger still. In GaN about 0.07 eV of that comes from how the measured ones are defined. Changes within a host were good to 28%, and those over 0.1 eV had the right sign in 96% of pairs. Ten phonon energies were 37% too low, largely as they leave out the ions beyond the cell.", "light": "Missed. All 16 energies were too low, by 0.45 eV on average (17%; DD-r²SCAN's missed by 12% and HISS's by 11%) and by up to 1.3 in ZnO, though changes over 0.2 eV within a host all had the right sign. Ten widths in GaN were within 11% on average, but their order was unreliable.", "cross_sections": "Missed badly. 30 of 44 got a value. The 16 that release under three times their relaxation energy were off by a median factor of 10, and by up to 10⁵. The other 14 were off by a median factor of about 6,000, and by up to 10¹⁰ or more, nearly all too low, as were all 7 at attractive centres.", "barriers": "Missed. The cross-sections' own had a value for only 11, which missed by 0.02 eV on average, or as much as their size. Of the 16 classical barriers on the curves, 8 were under 0.1 eV, and the rest were 0.12 to 2.3 eV. So a high barrier or a small cross-section here doesn't show that the real capture is slow."}, "known_error": "A random sample, of 69 levels of 25 defects, was repeated in HSE06 in a cell about twice as large, at one k-point. In gaps over 2 eV the levels moved by 0.3% of the gap on average, the relaxation energies by 1.5% of their mean and the barriers by 5% of theirs. In narrower gaps those were 1.3%, 7% and 27%, the last mostly in a few cases. Cross-sections typically moved under twofold, but at worst by over 10⁵ (in Ge). By the later, fuller set of those repeats, about one in nine distances between the minima, and one in seven Huang–Rhys factors, moved by 10% or more. Searching 26 crossings in all coordinates changed their barriers by about 20% of their mean, and lowered 5 by over 0.1 eV. In a small cell, VASP's HSE06 repeated 172 sums of the two relaxation energies to 0.3% of their mean in the wider gaps, and to 0.5% in the narrower. In one more it ended in another electronic state, and was 55% higher. A barrier that rests on an extended curve is rough. Searching 61 defects again, with three times the random moves, found a lower state at 7 of their 183 stable charges (4%).", "definitions": "Q is the mass-weighted distance along the straight line from the higher charge's minimum (x = 0) to the lower's (x = 1). A charge's relaxation energy is its energy at the other's structure above its own minimum. Its phonon energy is from the cell's curvature along Q about that minimum, and its Huang–Rhys factor counts the phonons in its relaxation. A barrier on the curves is the least classical energy at which the two states meet, with the carrier at its band's edge. Tunnelling or a crossing off the line can make a real activation energy far lower, and a repulsive centre's field adds to it. Marcus's is (released − λ)²/4λ, for the mean relaxation energy λ, where the two are within twofold. A capture is inverted if it releases more than the final charge's relaxation energy. Light's energies are vertical ones, between the level and that band's edge. They're given where they lie in the gap and both charges keep the carrier on the defect, and don't show that it glows. A width is at half height, for a Gaussian. It takes one vibration along the line for all those in the cell, and so is narrower than they would give wherever soft and stiff ones both take part. A cross-section is for direct capture by many phonons alone, into one final structure, and is the coefficient over √(3kT/m), with the density-of-states mass. It leaves out capture through excited or hydrogen-like states, other vibrations, Auger capture and light, so a real one can be far larger. The carrier is taken to be in its band, though many oxides trap holes by themselves. A host's atom between the sites, with an empty site beside it, has sometimes just swung aside by about 1 Å, with its bonds whole. A small v is a vacancy.", "notes_with_values_in_HSE06_unless_they_name_another_method": ["Some of these results are doubtful; see the notes after them."], "band_gap_eV": {"HSE06": 5.59, "DD-r²SCAN": 6.65, "HISS": 6.62, "r²SCAN": 4.91}, "level_above_valence_band_eV": {"HSE06": 3.24, "DD-r²SCAN": 3.72, "HISS": 3.85, "r²SCAN": 2.52}, "distance_between_the_minima_u½Å": {"HSE06": 1.93, "DD-r²SCAN": 1.9, "HISS": 1.9, "r²SCAN": 1.98}, "longest_move_of_an_atom_Å": {"HSE06": 0.94, "DD-r²SCAN": 0.95, "HISS": 0.94, "r²SCAN": 0.99}, "part_of_each_relaxation_energy_from_ions_beyond_the_cell_eV": 0.2, "states": [{"charge": 2, "net_spin_μB": 0, "structure_in_HSE06": "One Hf lies on a 4-fold site of Al, with 5 N at 2.01 to 2.89 Å. One H lies between the sites, with 1 N at 1.03 Å. Those two atoms are 2.82 Å apart.", "relaxation_energy_eV": {"HSE06": 3.54, "DD-r²SCAN": 3.76, "HISS": 4.08, "r²SCAN": 3.16}, "phonon_energy_meV": {"HSE06": 211, "DD-r²SCAN": 220, "HISS": 225, "r²SCAN": 206}, "Huang_Rhys_factor": {"HSE06": 18.0, "DD-r²SCAN": 18.0, "HISS": 19.0, "r²SCAN": 16.0}}, {"charge": 1, "net_spin_μB": 1, "structure_in_HSE06": "One Hf lies on a 4-fold site of Al, with 5 N at 2.03 to 2.92 Å and 1 H at 2.08 Å. One H lies between the sites, with 3 Al at 2.00 to 2.38 Å, 4 N at 2.04 to 2.29 Å and 1 Hf at 2.08 Å. Those two atoms are 2.08 Å apart.", "relaxation_energy_eV": {"HSE06": 1.72, "DD-r²SCAN": 1.84, "HISS": 1.76, "r²SCAN": 1.85}, "phonon_energy_meV": {"HSE06": 69, "DD-r²SCAN": 70, "HISS": 72, "r²SCAN": 67}, "Huang_Rhys_factor": {"HSE06": 24.0, "DD-r²SCAN": 25.0, "HISS": 23.0, "r²SCAN": 26.0}}], "electron_capture": {"reaction": "Hf_Al–H_i(+2) + e⁻ → Hf_Al–H_i(+1)", "centre": "attractive", "energy_released_eV": {"HSE06": 2.35, "DD-r²SCAN": 2.93, "HISS": 2.77, "r²SCAN": 2.39}, "barrier_on_the_curves_eV": {"HSE06": 0.37, "DD-r²SCAN": 1.13, "HISS": "not found, as the level stops moving", "r²SCAN": 0.24}, "Marcus's_barrier_eV": {"r²SCAN": 0.0}, "emitted_light_eV": {"HSE06": 0.63, "DD-r²SCAN": 1.09, "HISS": 1.01, "r²SCAN": 0.54}, "its_width_at_0_K_eV": {"HSE06": 0.49, "DD-r²SCAN": 0.52, "HISS": 0.49}, "doubts_on_the_cross_section": "A value over 1.4e-13 cm² passes what s-wave scattering allows at 300 K, so it only shows that the capture is very fast.", "direct_multiphonon_cross_section_at_300_K_cm²": {"HSE06": 5.9e-14, "DD-r²SCAN": 8.3e-16, "r²SCAN": 1.5e-13}, "its_range_among_the_hybrids_in_decades": 1.9, "in_HSE06": {"coupling_eV_per_u½Å": 0.11, "coupling_taken_at": "Hf_Al–H_i(+1)", "Sommerfeld_factor_at_300_K": 22.0, "coefficient_at_300_K_cm³_per_s": 1.3e-06, "cross_section_cm²": {"150 K": 1.2e-13, "450 K": 4.2e-14}, "its_activation_energy_near_300_K_eV": -0.02}}, "hole_capture": {"reaction": "Hf_Al–H_i(+1) + h⁺ → Hf_Al–H_i(+2)", "centre": "repulsive", "energy_released_eV": {"HSE06": 3.24, "DD-r²SCAN": 3.72, "HISS": 3.85, "r²SCAN": 2.52}, "barrier_on_the_curves_eV": {"HSE06": 0.02, "DD-r²SCAN": 0.0, "HISS": 0.01, "r²SCAN": 0.12}, "Marcus's_barrier_eV": {"r²SCAN": 0.0}, "absorbed_light_that_frees_the_carrier_eV": {"HSE06": 4.96, "DD-r²SCAN": 5.56, "HISS": 5.61, "r²SCAN": 4.37}, "doubts_on_the_cross_section": "With the coupling at Hf_Al–H_i(+1) instead, HSE06 gives 9e-21 cm².", "direct_multiphonon_cross_section_at_300_K_cm²": {"HSE06": 5.7e-19, "DD-r²SCAN": 8.7e-19, "HISS": 6.4e-19, "r²SCAN": 4.4e-20}, "its_range_among_the_hybrids_in_decades": 0.2, "in_HSE06": {"coupling_eV_per_u½Å": 0.0092, "coupling_taken_at": "Hf_Al–H_i(+2)", "Sommerfeld_factor_at_300_K": 0.0011, "coefficient_at_300_K_cm³_per_s": 5.2e-12, "cross_section_cm²": {"150 K": 7.5e-20, "450 K": 1.3e-18}, "its_activation_energy_near_300_K_eV": 0.06}}, "agreement_between_methods": {"the_level_lies": {"in the gap's upper half": "HSE06, DD-r²SCAN, HISS and r²SCAN"}, "the_lower_barrier_on_the_curves_is": {"the hole's": "HSE06, DD-r²SCAN and r²SCAN"}, "the_electron's_capture_is": {"inverted": "HSE06, DD-r²SCAN, HISS and r²SCAN"}, "the_hole's_capture_is": {"not inverted": "HSE06, DD-r²SCAN, HISS and r²SCAN"}, "range_of_λ_among_the_hybrids_as_percent_of_its_mean": 10}, "atoms_in_HSE06": {"orbital_that_takes_the_carrier": "By Löwdin's projections at x = 0.5 and one k-point, which can make like atoms differ, it has 33% on H1 (mostly s), 18% on N1 (mostly p) and 9% on Hf1 (mostly d), and 2% on the half of the atoms that is furthest from the defect.", "bonds_and_near_distances_that_change_most_Å_from_+2_to_+1": ["N1–H1 1.032 → 2.041", "Hf1–H1 2.824 → 2.082", "Al5–N1 2.037 → 1.900", "Al1–N1 2.021 → 1.902", "Al3–N1 2.019 → 1.922", "Al2–N1 1.988 → 1.897"], "columns": "atom | place at x = 0, in Å from the defect's middle | move to x = 1, in Å | moments at x = 0 and 1, in μB | Bader charges likewise", "nearest_atoms": ["Hf1 | -0.81 -0.81 -0.82 | 0.04 0.02 0.02 | 0.00 0.09 | 2.39 2.37", "H1 | 0.81 0.81 0.82 | 0.00 -0.67 -0.67 | 0.00 0.29 | 0.36 -0.21", "N1 | 0.75 1.79 1.13 | 0.00 0.11 0.06 | 0.00 0.08 | -2.12 -2.42", "Al1 | 2.45 0.98 1.85 | -0.13 0.03 -0.06 | 0.00 0.01 | 2.48 2.48", "N2 | -2.49 -1.78 -1.36 | 0.01 0.01 0.01 | 0.00 0.03 | -2.26 -2.28", "N3 | 0.88 -1.77 -1.36 | 0.01 -0.03 -0.03 | 0.00 0.03 | -2.27 -2.26", "N4 | -0.81 1.15 -1.37 | -0.01 0.01 -0.01 | 0.00 0.03 | -2.28 -2.26", "Al2 | -0.92 1.00 1.86 | 0.11 0.02 -0.05 | 0.00 0.01 | 2.48 2.48", "N5 | -0.80 -0.78 1.24 | -0.02 -0.03 0.03 | 0.00 0.06 | -2.28 -2.26", "Al3 | 0.79 1.99 -0.88 | 0.00 -0.05 0.15 | 0.00 0.04 | 2.48 2.49", "N6 | 2.30 -0.78 1.18 | 0.01 -0.03 0.01 | 0.00 0.08 | -2.47 -2.42", "N7 | 2.30 1.00 -1.32 | 0.02 0.01 -0.01 | 0.00 0.06 | -2.48 -2.44", "Al4 | 2.38 -0.80 -0.73 | -0.02 0.00 0.01 | 0.00 0.04 | 2.48 2.49", "Al5 | 0.76 3.72 1.77 | -0.01 -0.02 0.00 | 0.00 0.01 | 2.49 2.48"]}, "curves_in_HSE06": {"columns": "x | Q in u½Å | the cell's energy in eV above its own minimum, of Hf_Al–H_i(+2) | of Hf_Al–H_i(+1). Brackets mark a point that the curve leaves out, as one charge's electrons are changing their state there or before it, and a dash one that wasn't obtained.", "points": ["-0.29 | -0.56 | 2.648 | –", "-0.23 | -0.44 | 1.441 | –", "-0.16 | -0.31 | 0.630 | (2.406)", "-0.11 | -0.21 | 0.245 | 1.984", "0.00 | 0.00 | 0.000 | 1.523", "0.12 | 0.24 | 0.218 | 1.259", "0.25 | 0.48 | 0.694 | 1.017", "0.38 | 0.72 | 1.253 | 0.748", "0.50 | 0.96 | 1.800 | 0.491", "0.62 | 1.20 | 2.290 | 0.280", "0.75 | 1.45 | 2.706 | 0.126", "0.88 | 1.69 | 3.053 | 0.032", "1.00 | 1.93 | 3.345 | 0.000", "1.26 | 2.43 | 3.874 | 0.157", "1.51 | 2.91 | 4.418 | 0.615", "1.76 | 3.39 | 5.118 | 1.388", "2.04 | 3.93 | (5.963) | 2.558"]}, "repeats": {"HSE06_in_72_sites_at_one_k_point": {"level_above_valence_band_eV": 3.17, "distance_u½Å": 1.86, "relaxation_energies_eV": [3.55, 1.68], "barriers_eV": {"electron": 0.43, "hole": 0.03}, "sum_of_that_cell's_own_two_relaxation_energies_at_those_structures_eV": {"HSE06 in our DFT code": 4.706, "HSE06 in VASP 6.6.1, at 600 eV": 4.695, "the RPA on HSE06's orbitals, in our DFT code, for which one k-point is rough, above all in a narrow gap": 4.985}}, "HSE06_in_320_sites_at_one_k_point": {"level_above_valence_band_eV": 3.25, "distance_u½Å": 1.99, "relaxation_energies_eV": [3.53, 1.71], "barriers_eV": {"electron": 0.45, "hole": 0.02}, "cross_sections_at_300_K_cm²": {"electron": 5.2e-14, "hole": 1.6e-19}}}, "host_crystal": {"primitive_cell_Å": ["3.1071 0.0000 0.0000", "-1.5536 2.6908 0.0000", "0.0000 0.0000 4.9789"], "supercell_matrix": [[-4, 0, 0], [1, -2, 2], [2, 5, 0]], "nearest_image_Å": 12.4, "means_over_directions_in_r²SCAN": {"optical_permittivity": 4.24, "static_permittivity": 8.23, "mean_longitudinal_optical_phonon_meV": 113}, "masses_of_one_band_and_valley_in_HSE06": {"electron": {"density_of_states": 0.3, "harmonic_mean": 0.3}, "hole": {"density_of_states": 1.6, "harmonic_mean": 0.64}}}, "notes_on_the_results": {"notes_with_values_in_HSE06_unless_they_name_another_method": ["This Hf_Al–H_i(+2) lies 0.19 eV above the lowest that was found at that charge, and so is metastable. The level between the two charges' lowest states is at 3.43 eV from the valence band's edge.", "Hf_Al–H_i(+1) is never the lowest charge (a negative U), by at least 1.04 eV: +2 and 0 are equal at 2.38 eV from the valence band's edge.", "In the search for starts this pair at +2 lay above its separated parts at every Fermi level, so there it isn't bound, and would last only while they can't move.", "In HSE06, DD-r²SCAN and r²SCAN the carrier moves to other atoms on the way to the conduction band, and the curves follow it. Its first orbital might give a lower barrier.", "In HSE06, DD-r²SCAN, HISS and r²SCAN an atom moves by over 0.6 Å, so one straight vibration describes the change only roughly.", "In HISS the level stops moving along the line before it reaches the conduction band. An excited state, which an extended curve may follow, or other motions could still take it there, so this doesn't show that electrons are captured slowly.", "In HISS the carrier moves to other atoms on the way to the conduction band, and the curves follow it. Its first orbital might still reach the band."]}, "run_times": ["HSE06 relaxation and search for lower electronic states in our DFT code, 4 runs (161 atoms): 19 to 35 s each on one H100.", "HSE06 in our DFT code: both charges' relaxations, the points of both curves, and the searches for lower electronic states, 3 runs (73 to 321 atoms): 84 to 383 s each on one H100.", "HSE06 relaxation of the perfect supercell, and band edges in the primitive cell, in our DFT code, 3 runs (72 to 320 atoms): 11 to 24 s each on one H200.", "HSE06 electron–phonon couplings with the band edges in our DFT code, 2 runs (161 to 321 atoms): 91 to 243 s each on one H100.", "DD-r²SCAN in our DFT code: both charges' relaxations, the points of both curves, and the searches for lower electronic states (161 atoms): 189 s on one H100.", "DD-r²SCAN relaxation of the perfect supercell, and band edges in the primitive cell, in our DFT code (160 atoms): 17 s on one H200.", "HISS in our DFT code: both charges' relaxations, the points of both curves, and the searches for lower electronic states (161 atoms): 199 s on one H100.", "HISS relaxation of the perfect supercell, and band edges in the primitive cell, in our DFT code (160 atoms): 34 s on one H200.", "r²SCAN in our DFT code: both charges' relaxations, the points of both curves, and the searches for lower electronic states (161 atoms): 693 s on 32 vCPUs (AMD EPYC 9755).", "r²SCAN relaxation of the perfect supercell, and band edges in the primitive cell, in our DFT code (160 atoms): 12 s on one H200.", "HSE06 search for the two states' crossing in all coordinates, in our DFT code (161 atoms): 613 s on one H100.", "two points in the RPA on HSE06's orbitals in our DFT code, in the small cell, 2 runs (73 atoms): 84 to 165 s each on one H100."]}